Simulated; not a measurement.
{"formula": "Ag3CuIn4Te8", "space_group": "P-4", "property": "large polarons", "method": {"name": "r²SCAN+rVV10, by Fröhlich's model and Feynman's solution of it, from the band masses, the Born charges and the vibrations at Γ, with the response to a field in r²SCAN", "program": "dft", "known_error": "In our tests on six simple semiconductors and halides, the electrons' coupling lay within 20% of the value that follows from measurements in five (listed by Devreese, arXiv:cond-mat/0004497) and was half of it in CuCl (whose measured phonon we took from memory), and holes, edges of d or f bands and compounds of Pb, Bi or Po weren't tested."}, "notes": ["Spin–orbit coupling is left out. Where an edge is made of the levels of In or Te, other than s levels, it can change that carrier's mass severalfold, and the other values change with the mass.", "Masses are in electron masses, at the polar phonons' energy from each band edge, and α is the Fröhlich coupling. The model leaves out short-range forces, which can trap a carrier whatever its α.", "The remaining notes are on the crystal's structure and ground state.", "The ground state's two gaps alone don't show whether spin–orbit coupling has inverted the bands.", "r²SCAN+rVV10 puts Cu's and Ag's filled d levels too high, so such a compound's gap is typically 0.6 to 1.1 eV too narrow, and can close.", "With spin–orbit coupling a gap in r²SCAN+rVV10 is usually too narrow, unless the bands are inverted, so it needn't be nearer the real one than the gap without."], "caution": "Some of these results are doubtful; see the notes after them.", "values": {"electron_frohlich_coupling": 0.111, "electron_polaron_binding_meV": 2.2, "electron_polaron_mass_m_e": 0.06, "hole_frohlich_coupling": 0.284, "hole_polaron_binding_meV": 5.8, "hole_polaron_mass_m_e": 0.46, "mean_longitudinal_polar_phonon_meV": 20}, "structure": {"cell": {"a": 6.39, "c": 12.734}, "sites": [["Ag", "1a", 0, 0, 0], ["Ag", "2g", 0, 0.5, 0.2578], ["Cu", "1d", 0.5, 0.5, 0.5], ["In", "1b", 0, 0, 0.5], ["In", "1c", 0.5, 0.5, 0], ["In", "2g", 0, 0.5, 0.7464], ["Te", "4h", 0.2424, 0.2506, 0.1276], ["Te", "4h", 0.2641, 0.7336, 0.3834]], "relaxed_in": "r²SCAN+rVV10", "starting_structure": "a calculated one from the Materials Project"}, "ground_state": {"method": "r²SCAN+rVV10", "program": "dft", "energy_above_hull_meV_per_atom": 5, "magnetic_order": "none"}, "notes_on_the_results": {"notes": ["ε∞ is 10.44 and ε₀ is 12.8, and 1/ε∞ − 1/ε₀, as a mean over directions, is 0.0176. The longitudinal polar modes that screen most lie between 17 and 22 meV.", "Electrons: the conductivity mass is 0.059, and α uses ⟨√m⟩² = 0.057. Summed over the polar modes, α is 0.11, and with a mean phonon of 20 meV the length √(ħ/2mω) is 57.6 Å. The polaron is bound by 2.2 meV, and its mass is 0.060.", "Holes: the conductivity mass is 0.44, and α uses ⟨√m⟩² = 0.39, over 3 bands. Summed over the polar modes, α is 0.28, and with a mean phonon of 20 meV the length √(ħ/2mω) is 22.0 Å. The polaron is bound by 5.8 meV, and its mass is 0.46. By direction and band, the masses run from about 0.053 to 1.5 or more, so one mass stands for them only roughly.", "Each band within 0.12 eV of an edge is calculated out to 0.4 Å⁻¹ from it, and interpolated smoothly between the calculated directions. The conductivity mass is from the carriers' mean squared speed in those bands, by Boltzmann's weights. Their kT is set to two fifths of the phonons' energy, so that a parabolic band's current would be carried at that energy.", "For the coupling and the range of masses, a band is taken as a parabola in each direction, which understates α and the polaron's mass where it flattens further out. Where it doesn't reach the phonons' energy, the parabola is fitted where it comes nearest to that, and is rough. In the coupling, a split-off band counts by its Boltzmann factor at 300 K, or is left out if it's over 0.04 eV away and flat in some direction. A polaron's mass is the conductivity mass times the factor that Feynman's whole solution gives for the ellipsoid that best fits its band.", "With so narrow a calculated gap, ε∞ and a light band's mass can be far off, and the polarons' values with them.", "Spin–orbit coupling may invert the bands, and these values, which leave it out, could then be far off."]}, "run_times": {"this_property": ["r²SCAN+rVV10 finite-difference Γ-point phonons with their ground state (16 atoms, 64 k-points): 5.4 min on 16 vCPUs (AMD EPYC).", "r²SCAN DFPT permittivity and Born charges with their ground state (16 atoms, 64 k-points, further k-points of its own for the field's response): 5.9 min on 16 vCPUs (AMD EPYC).", "r²SCAN+rVV10 single point with band energies (16 atoms, 64 k-points, bands at 49 k-points): 33 s on 16 vCPUs (AMD EPYC).", "r²SCAN+rVV10 single point with band energies (16 atoms, 64 k-points, bands at 169 k-points): 7.8 min on 4 vCPUs (Intel Xeon).", "Together these used 3.7 vCPU-hours."]}}